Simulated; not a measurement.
{"formula": "YPTeS3", "space_group": "P-1", "property": "spin–orbit splittings at the band edges", "method": {"name": "r²SCAN with spin–orbit coupling", "program": "dft", "known_error": "In our tests on 11 semiconductors with no atom heavier than tellurium, r²SCAN's split-off energies were typically 5% under the measured ones (in Carrier and Wei, arXiv:cond-mat/0403409), while its gaps are usually too narrow, and its spin splittings have had only one test against measurement (Sakano et al., arXiv:1205.3005)."}, "notes": ["The bands, and so the gap, were made self-consistent with spin–orbit coupling, with no atom moved.", "The crystal has an inversion, which with time reversal keeps every level twofold, so no band's spins are split.", "Coordinates of k are in the reciprocal axes of the conventional cell.", "The remaining notes are on the crystal's structure and ground state.", "Without spin–orbit coupling, a narrow gap in r²SCAN+rVV10 of a compound of Sb, Te, Hg or Tl can be too wide as well as too narrow."], "values": {"r²SCAN_gap_without_the_coupling_eV": 1.09, "r²SCAN_gap_with_the_coupling_eV": 1.07, "valence_top_at": "zone-boundary point k = (0.5, 0, 0.5)", "conduction_bottom_at": "near k = (0.1, 0.01, 0.33)", "valence_spin_splitting_meV": 0, "valence_spin_splitting_coefficient_α_eV_Å": 0, "conduction_spin_splitting_meV": 0, "conduction_spin_splitting_coefficient_α_eV_Å": 0}, "structure": {"cell": {"a": 6.617, "b": 6.625, "c": 7.436, "alpha": 87.25, "beta": 86.16, "gamma": 80.77}, "sites": [["Y", "2i", 0.2035, 0.2022, 0.0548], ["P", "2i", 0.305, 0.7577, 0.8054], ["Te", "2i", 0.3974, 0.2755, 0.3997], ["S", "2i", 0.0886, 0.0142, 0.7557], ["S", "2i", 0.1291, 0.5269, 0.7919], ["S", "2i", 0.3881, 0.7768, 0.067]], "relaxed_in": "r²SCAN+rVV10", "starting_structure": "a calculated one from the Open Quantum Materials Database"}, "ground_state": {"method": "r²SCAN+rVV10", "program": "dft", "energy_above_hull_meV_per_atom": 104, "magnetic_order": "none"}, "notes_on_the_results": {"notes": ["Without the coupling, neither edge is a threefold level that lies clear of the other bands, so no split-off energy is given."]}, "run_times": {"this_property": ["r²SCAN single point (12 atoms, 36 k-points): 11 s on 4 vCPUs (AMD EPYC).", "r²SCAN single point (12 atoms, 140 k-points): 11 s on 16 vCPUs (AMD EPYC).", "r²SCAN single point with band energies, 2 runs (12 atoms, 36 k-points): 8 s (bands at 66 k-points) and 13 s (bands at 132 k-points) on 16 vCPUs (AMD EPYC).", "r²SCAN single point with band energies (12 atoms, 36 k-points, bands at 30 k-points): 16 s on 4 vCPUs (AMD EPYC).", "r²SCAN+SOC single point with band energies (12 atoms, 36 k-points, with a search for the band edges over many further k-points): 15 s on 16 vCPUs (AMD EPYC).", "Together these used 14 vCPU-minutes."]}}